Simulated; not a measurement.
{"formula": "Sb2S3", "space_group": "Pnma", "property": "the elastic constants, and the bulk, shear and Young's moduli", "method": {"name": "small strains, starting from the crystal as relaxed in r²SCAN", "program": "our DFT code", "run_in": "r²SCAN", "as_run": ["Our DFT code strained the relaxed crystal, in r²SCAN."], "by_quantity": ["bulk modulus: r²SCAN, Hill's mean"], "in_general": "The cell is strained slightly along each independent direction, its atoms are relaxed, and the elastic constants are read from the stresses, in the ground state's own method and magnetic order. The moduli are Hill's means for a dense polycrystal at 0 K. They say how a perfect crystal gives at first, and nothing of when it yields or breaks. Our DFT code, VASP or ABINIT gives the forces and stresses, and our own scripts fit the constants to them. Outside our DFT code they also relax the atoms, and they correct VASP's stress for its cutoff.", "caveats": ["The moduli of chains, molecules or separate atoms can depend strongly on how dispersion forces are treated. In our tests on seven such crystals, rVV10 multiplied r²SCAN's bulk modulus by 1.0 to 2.1, most in a noble gas and least in those with hydrogen bonds."]}, "notes": ["Our DFT code strained the relaxed crystal, in r²SCAN.", "The moduli of chains, molecules or separate atoms can depend strongly on how dispersion forces are treated. In our tests on seven such crystals, rVV10 multiplied r²SCAN's bulk modulus by 1.0 to 2.1, most in a noble gas and least in those with hydrogen bonds."], "caution": "Some of these results are doubtful; see the notes after them.", "values": {"bulk_modulus_in_GPa": 21, "shear_modulus_in_GPa": 13, "Young's_modulus_in_GPa": 32}, "structure": {"cell": {"a": 11.858, "b": 3.845, "c": 11.404}, "sites": [["Sb", "4c", 0.0348, 0.25, 0.1734], ["Sb", "4c", 0.358, 0.25, 0.966], ["S", "4c", 0.0478, 0.25, 0.6202], ["S", "4c", 0.1994, 0.25, 0.3121], ["S", "4c", 0.3756, 0.25, 0.5619]], "relaxed_in": "r²SCAN", "starting_structure": "a measured one from the Crystallography Open Database"}, "notes_on_the_results": {"notes": ["Elastic constants in GPa (atoms relaxed under strains of about 1%, x along a and y in the plane of a and b): C₁₁ = 20.5, C₁₂ = 11.9, C₁₃ = 8.4, C₂₂ = 91.9, C₂₃ = 20.4, C₃₃ = 32.3, C₄₄ = 26.4, C₅₅ = 10.0, C₆₆ = 6.3.", "A polycrystal, by Hill's mean: bulk modulus 20.8 GPa, shear modulus 13.0 GPa, Young's modulus 32.3 GPa, Poisson's ratio 0.24. The crystal is so anisotropic that the mean is only a rough guide, since Reuss's and Voigt's bounds put the bulk modulus between 16.4 and 25.1 GPa and the shear modulus between 10.6 and 15.5 GPa."]}, "run_times": {"this_calculation": ["Our DFT code, r²SCAN relaxation in a fixed cell for the elastic constants, 7 runs (20 atoms, 40 k-points): from 24 s (3 steps) to 2.1 min (7 steps) on 16 vCPUs (Intel Xeon), summing to 8.3 min."]}}